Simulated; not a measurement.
{"formula": "C9H12Cl2N4", "space_group": "P-1", "property": "relaxed structure and formation energy", "method": {"name": "r²SCAN+rVV10", "program": "dft", "known_error": "On molecular and organic crystals with hydrogen in our tests, none with a Hubbard U, it put 14 formation energies 0.1 eV per atom below their measured enthalpies, and made volumes 5% too small, on average. Its competing phases and elements may have used any of our builds. Put on one zero, their energies agreed within 0.13 meV per atom in nine of ten, but about one magnetic run in fifty ended in another state."}, "notes": ["The hull is built from a list of measured and predicted phases of these elements, in the same method. Most of those were relaxed by a learned potential and then loosely by DFT, which in a few left the potential's cell as it was.", "The formation energy leaves out zero-point energy, which matters with so much hydrogen, and in our tests those of compounds rich in N–H bonds lay 0.06 to 0.19 eV per atom below their measured enthalpies.", "The cohesive energy is relative to free atoms, and not to free molecules.", "An organic compound can lie far above the hull and still keep, since its bonds change only over high barriers.", "The groups are judged by their atoms' distances, and leave out bonds to metals.", "A label such as C1 counts that element's sites, in the structure's order.", "The formation energy is relative to graphite, H₂ molecules, N₂ molecules and Cl₂ molecules.", "Our list of phases has no other structure of this formula, so none was compared.", "In a crystal of molecules, the gap in r²SCAN+rVV10 was typically 35 to 45% narrower than by G₀W₀ in our tests."], "structure": {"cell": {"a": 6.445, "b": 7.134, "c": 11.997, "alpha": 86.21, "beta": 78.02, "gamma": 79.91}, "sites": [["C", "2i", 0.0094, 0.2057, 0.3741], ["C", "2i", 0.0195, 0.7388, 0.5144], ["C", "2i", 0.0509, 0.8421, 0.1129], ["C", "2i", 0.1483, 0.861, 0.793], ["C", "2i", 0.1682, 0.8183, 0.6696], ["C", "2i", 0.1826, 0.3694, 0.8279], ["C", "2i", 0.2294, 0.7098, 0.4517], ["C", "2i", 0.2915, 0.1705, 0.7877], ["C", "2i", 0.368, 0.7921, 0.5964], ["H", "2i", 0.0162, 0.798, 0.8448], ["H", "2i", 0.1132, 0.2858, 0.5222], ["H", "2i", 0.1381, 0.5607, 0.0746], ["H", "2i", 0.1675, 0.1884, 0.3189], ["H", "2i", 0.1372, 0.4606, 0.7569], ["H", "2i", 0.2563, 0.038, 0.0829], ["H", "2i", 0.2832, 0.4372, 0.87], ["H", "2i", 0.2968, 0.7964, 0.8211], ["H", "2i", 0.3513, 0.8217, 0.0141], ["H", "2i", 0.3633, 0.1695, 0.697], ["H", "2i", 0.4142, 0.1066, 0.8361], ["H", "2i", 0.5105, 0.8102, 0.6268], ["N", "2i", 0.011, 0.6703, 0.0917], ["N", "2i", 0.112, 0.0637, 0.813], ["N", "2i", 0.228, 0.9081, 0.064], ["N", "2i", 0.3999, 0.7388, 0.4885], ["Cl", "2i", 0.2769, 0.6181, 0.316], ["Cl", "2i", 0.366, 0.3054, 0.1027]], "relaxed_in": "r²SCAN+rVV10", "before_relaxation": {"source": "a measured one from the Crystallography Open Database", "space_group": "P-1", "cell": {"a": 6.477, "b": 7.309, "c": 12.476, "alpha": 89, "beta": 77.21, "gamma": 79.92}, "sites": [["C", "2i", 0.0059, 0.2069, 0.3651], ["C", "2i", 0.0176, 0.7442, 0.526], ["C", "2i", 0.0523, 0.8447, 0.1162], ["C", "2i", 0.156, 0.8576, 0.7938], ["C", "2i", 0.1714, 0.8132, 0.6743], ["C", "2i", 0.1794, 0.3597, 0.829], ["C", "2i", 0.2215, 0.7174, 0.461], ["C", "2i", 0.29, 0.1652, 0.7866], ["C", "2i", 0.3664, 0.7852, 0.6], ["H", "2i", 0.04, 0.8041, 0.8387], ["H", "2i", 0.1002, 0.27, 0.5023], ["H", "2i", 0.1049, 0.5936, 0.0525], ["H", "2i", 0.1416, 0.1874, 0.3184], ["H", "2i", 0.1514, 0.4399, 0.7692], ["H", "2i", 0.2407, 0.0194, 0.0835], ["H", "2i", 0.2655, 0.4152, 0.8695], ["H", "2i", 0.2887, 0.8013, 0.814], ["H", "2i", 0.3325, 0.8354, 0.0276], ["H", "2i", 0.345, 0.1632, 0.7077], ["H", "2i", 0.4073, 0.1189, 0.8221], ["H", "2i", 0.4874, 0.7993, 0.6255], ["N", "2i", 0.0199, 0.6732, 0.0992], ["N", "2i", 0.1172, 0.057, 0.8164], ["N", "2i", 0.2288, 0.907, 0.0705], ["N", "2i", 0.3943, 0.7389, 0.4932], ["Cl", "2i", 0.2601, 0.6418, 0.3251], ["Cl", "2i", 0.3636, 0.3046, 0.1001]]}}, "values": {"formation_energy_eV_per_atom": -0.171, "energy_above_hull_meV_per_atom": 218, "cohesive_energy_eV_per_atom": 4.59, "band_gap_eV": 3.61, "gap_is_direct": true, "least_direct_gap_eV": 3.61, "density_g_per_cm3": 1.55, "volume_Å3_per_atom": 9.83, "magnetic_order": "none", "covalent_groups_of_non_metals_per_formula_unit": {"C9H12ClN4": 1}, "dimensions_of_bonding": 0, "is_polar": false, "nearest_neighbours_Å": {"H–N": 1.02, "C–H": 1.08, "C–N": 1.32, "C–C": 1.39, "C–Cl": 1.74, "H–Cl": 2.15}, "neighbours": {"C1 and C2": "1 H at 1.08 to 1.09 Å and 2 C at 1.39 Å (C–C–C 117 to 120°)", "C3": "3 N (1 at 1.32, 1 at 1.34 and 1 at 1.35 Å)", "C4, C6 and C8": "2 H at 1.09 to 1.10 Å (108 to 110° apart), 1 N at 1.45 to 1.47 Å and 1 C at 1.51 to 1.53 Å (N–C–C 102 to 113°)", "C5": "3 C (2 at 1.39 and 1 at 1.51 Å)", "C7": "1 N at 1.32 Å, 1 C at 1.39 Å (N–C–C 125°) and 1 Cl at 1.74 Å", "C9": "1 H at 1.09 Å, 1 N at 1.34 Å and 1 C at 1.39 Å (N–C–C 124°)", "H1, H2, H4, H5, H7, H8, H10, H11 and H12": "1 C at 1.08 to 1.10 Å", "H3, H6 and H9": "1 N at 1.02 to 1.03 Å, facing 1 Cl at 2.15 to 2.19 Å (N–H···Cl 159 to 171°)", "N1": "1 H at 1.03 Å and 2 C at 1.35 and 1.47 Å (C–N–C 109°)", "N2": "3 C (1 at 1.34, 1 at 1.45 and 1 at 1.46 Å)", "N3": "2 H at 1.02 and 1.03 Å (117° apart) and 1 C at 1.32 Å", "N4": "2 C at 1.32 and 1.34 Å (117° apart)", "Cl1": "1 C at 1.74 Å", "Cl2": "3 H (1 at 2.15 and 2 at 2.19 Å)"}, "lowest_mixture_of_other_formulas": [{"formula": "NH4Cl", "space_group": "P-43m", "share_of_atoms": 0.444, "formation_energy_eV_per_atom": -0.706, "structure_is_from": "the Materials Project"}, {"formula": "C", "share_of_atoms": 0.315}, {"formula": "NH3", "space_group": "P2_13", "share_of_atoms": 0.148, "formation_energy_eV_per_atom": -0.365, "structure_is_from": "the Materials Project"}, {"formula": "C3H6N6", "space_group": "P2_1/c", "share_of_atoms": 0.093, "formation_energy_eV_per_atom": -0.23}], "energy_above_that_mixture_meV_per_atom": 218}, "measured": ["Measured at an unlisted temperature: a = 6.477 Å, b = 7.309 Å, c = 12.476 Å, α = 89.00°, β = 77.21° and γ = 79.92° (Kant et al., Acta Crystallographica E, 2012; COD 2233150). The relaxed volume is 6.3% smaller. In the measured cell, the relaxed fractional coordinates put every atom but H within 0.21 Å of its measured place, and every H within 0.44 Å. A measured place of H is often rough, above all where it was found with X-rays, which hardly see H and put it too near the atom that it is bonded to."], "notes_on_the_results": {"notes": ["DFT reaches this structure both by itself and after a learned potential has taken the relaxation's first steps. No distortion of lower symmetry was looked for, except any that an order of spins or orbitals brings, so the crystal may be unstable against one.", "Its volume ends 6% smaller than in the measured structure from which it began. The calculation leaves out thermal and zero-point expansion.", "The strongest bonds, judged by their lengths, form separate C₉H₁₂N₄Cl groups and single Cl atoms, and the shortest contact between those is H–Cl at 2.15 Å. Between atoms other than H it is N–Cl at 3.16 Å.", "No moments survive from a start with parallel spins.", "The band gap is direct, at a point near k = (0.28, 0.33, 0.56). The valence bands are as high at the zone-boundary point k = (0, 0, 0.5), to within 0.01 eV. Here k is in the reciprocal axes of the conventional cell."]}, "run_times": {"relaxation_and_ground_state": ["The learned potential PET-MAD, first guess at the structure, which DFT may not use (54 atoms): 28 s on 4 vCPUs (Intel Xeon).", "r²SCAN+rVV10 single point, 2 runs (54 atoms, 24 k-points, spin-polarised): 13 to 14 s each on 16 vCPUs (AMD EPYC).", "r²SCAN+rVV10 relaxation, 3 runs (54 atoms): from 17 s (90 k-points, 2 steps) to 38 s (24 k-points, 14 steps) on 16 vCPUs (AMD EPYC), summing to 73 s.", "r²SCAN+rVV10 single point with band energies, 2 runs (54 atoms, 24 k-points): 20 s (bands at 69 k-points) and 26 s (bands at 104 k-points) on 16 vCPUs.", "Together these used 41 vCPU-minutes."]}}